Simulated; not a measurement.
{"formula": "LiCu3TiS4", "space_group": "P-43m", "property": "relaxed structure and ground state", "method": {"name": "PBE+D3", "program": "dft", "in_general": "The crystal is relaxed with density functional theory in a plane-wave PAW code, using PBE+D3, with spin. That is PBE, a GGA functional, with the D3(BJ) correction for dispersion forces. DFT starts from a learned potential's guess (PET-MAD or PET-OMat) where that lies near the starting structure, and from the starting structure too where the guess goes far. A few collinear magnetic orders are tried wherever a moment survives, and the relaxation keeps the starting symmetry unless such an order lowers it. All this is at 0 K, for perfectly ordered crystals, without zero-point energy, spin–orbit coupling or a Hubbard U."}, "values": {"volume_Å3_per_atom": 17.55, "density_g_per_cm3": 3.93, "formation_energy_eV_per_atom": -0.823, "band_gap_eV": 1.54, "least_direct_gap_eV": 1.91, "magnetic_order": "none"}, "structure": {"cell": {"a": 5.405}, "sites": [["Li", "1a", 0, 0, 0], ["Cu", "3c", 0, 0.5, 0.5], ["Ti", "1b", 0.5, 0.5, 0.5], ["S", "4e", 0.2567, 0.2567, 0.2567]], "relaxed_in": "PBE+D3", "starting_structure": "a calculated one, made by putting other elements into a structure from the Materials Project or the Crystallography Open Database and relaxing it with the learned potential PET-OMat", "before_relaxation": {"space_group": "P-43m", "cell": {"a": 5.496}, "sites": [["Li", "1a", 0, 0, 0], ["Cu", "3c", 0, 0.5, 0.5], ["Ti", "1b", 0.5, 0.5, 0.5], ["S", "4e", 0.2599, 0.2599, 0.2599]]}}, "notes_on_the_results": {"notes": ["Relaxed LiCu₃TiS₄: space group P-43m, 9 atoms in the primitive cell, 17.55 Å³ per atom, 3.93 g/cm³", "Neighbours: Li has 4 S at 2.40 Å [LiS₄ tetrahedron]. Cu has 4 S at 2.32 Å and 2 Ti at 2.70 Å [CuS₄ tetrahedron]. Ti has 4 S at 2.28 Å and 6 Cu at 2.70 Å [TiS₄ tetrahedron]. S has 1 Ti at 2.28 Å, 3 Cu at 2.32 Å and 1 Li at 2.40 Å. The shortest Li–Cu distance is 3.82 Å and Cu–Cu 3.82 Å.", "Formation energy: −0.823 eV per atom, from bcc Li (space group Im-3m), fcc Cu (space group Fm-3m), ω-Ti (space group P6/mmm; PBE+D3 puts this form 15 meV per atom lower than hcp Ti) and orthorhombic S₈ (space group Fddd).", "Magnetism: no moments survive from a start with parallel spins.", "Band gap (PBE+D3): 1.54 eV, indirect, from R to X. The least direct gap is 1.91 eV, at a point near k = (0.17, 0.1, 0). Here k is in the reciprocal axes of the conventional cell."]}, "run_times": {"this_calculation": ["The learned potential PET-MAD, first guess at the structure, which DFT may not use (9 atoms): 12 s on 4 vCPUs (AMD EPYC).", "PBE+D3 single point, 2 runs (9 atoms): 9 s (54 k-points, spin-polarised) and 13 s (256 k-points) on 4 vCPUs.", "PBE+D3 relaxation (9 atoms, 54 k-points, 5 steps): 11 s on 4 vCPUs (Intel Xeon).", "PBE+D3 single point with band energies, 3 runs (9 atoms, 54 k-points): from 10 s (bands at 29 k-points) to 11 s (bands at 28 k-points) on 4 vCPUs, summing to 32 s.", "s-dftd3, D3 dispersion energies at several volumes (9 atoms): 1 s on 4 vCPUs (Intel Xeon).", "Together these used 5.2 vCPU-minutes."]}}